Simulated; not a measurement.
{"fragment": "Ti(N(CH3)2)3Cp", "formula": "TiC11H23N3", "abbreviations": {"Cp": "cyclopentadienyl, C5H5"}, "face": "TiSi(210)", "about": "Part of a network of reactions for the thermal atomic layer deposition of TiSi on itself. The slab was cut from the crystal at rev-vdW-DF2's lattice (a = 6.520, b = 3.632, c = 4.994 Å), and is 8.2 Å thick, with its lowest 56% of atoms held and Si outermost. In rev-vdW-DF2 it had the lowest surface energy of 38 endings of 9 low-index faces that aren't polar, each in its smallest cell, at chemical potentials midway between those of the film's equilibria with its two neighbouring solids. In rev-vdW-DF2's tests of this slab with Cl, CO and an adatom, a finer k-mesh than the energies' moved an energy of adsorption by up to 0.005 eV (0.3%), a wider cell (where the site was the same) by 0.006 eV (0.4%), and more held layers by 0.03 eV (1.6%), where the percentages are of those energies' mean size.", "method": "Plane-wave PAW DFT. rev-vdW-DF2 made the structures and vibrations, from starts that learned potentials proposed, and r²SCAN+rVV10, optB88-vdW and RPBE are single points on those structures. optB88-vdW is close kin to rev-vdW-DF2, so their agreement shows little, and RPBE has no dispersion, so it binds large fragments too weakly. A star marks what is adsorbed. Each fragment is alone in its cell on a clean face, where a film that grows is crowded and rough. Energies are electronic, with no zero-point energy unless they say so. The slab is Ti64Si64, with its lowest 72 atoms held, in a cell of 1.95 nm² by 30 Å, with a dipole correction. Its k-mesh is 2×2 shifted for structures and 2×2 shifted for energies, which are extrapolated from a Gaussian smearing of 0.2 eV. Each energy had a search for lower electronic states. rev-vdW-DF2's also tested for a magnet, and the other methods have spin only where it found one. Free molecules and solids were relaxed in rev-vdW-DF2 too, in cells and meshes of their own, and each method has one cutoff for them and the slab. Atoms count as bonded within 1.22 times the sum of their covalent radii plus 0.1 Å, and hollows of different stacking aren't told apart. Wavenumbers are with the slab held still, so by the reduced mass the stretch of a bond to one of its atoms is too low, by up to about half where that atom is much the lighter.", "search": "The learned potential PET-MAD relaxed 112 starts, which were made by bringing the free molecule down onto the face, so a form that lies behind a barrier isn't among them. It then tried 96 changes to the lowest. Another learned potential relaxed 144 more starts. DFT relaxed 4 of the proposed structures. Its metal stayed off the slab. ", "known_errors": ["Against 9 binding energies of H, O and small molecules on Ru, Rh and Ir, derived from measurements, the mean absolute error was 0.33 eV (29% of the mean size) in rev-vdW-DF2, 0.49 (43%) in r²SCAN+rVV10, 0.33 (29%) in optB88-vdW and 0.29 (25%) in RPBE. In rev-vdW-DF2, all of them were too strong. RPBE's error is mostly that of NH₃ and two alkanes, which it binds too weakly or not at all. In rev-vdW-DF2, 7 differences between them of over 0.2 eV (0.61 on average) were 25% off, and 100% had the right sign. So rev-vdW-DF2 missed our pass mark (0.2 eV and 25%, with differences under 50% off and 85% right in sign). Trends between faces are barely tested. No measured case had a halogen, a precursor or a large ligand, or was on Mo or a compound.", "In all 26 whole reactions that were checked against tabulated enthalpies (of metal halides, carbonyls and RuO₄), all four methods put the way from the gaseous precursor to the film too far uphill, by a mean 1.6 to 1.9 eV a molecule (47% to 57% of the mean size). Their spread doesn't show this error, and how it's shared among the steps is unknown.", "A random 75 early fragments were searched again, about three times as hard and from another seed. In rev-vdW-DF2 that found a state over 0.1 eV lower (3% of a mean formation energy) in 6 of them, by at most 0.8 eV. The larger ones among them had had about 50 to 65 starts on PET-MAD, where later ones have 112."], "adsorption_energy_eV": {"reaction": "Ti(N(CH3)2)3Cp(g) → Ti(N(CH3)2)3(Cp)*", "rev-vdW-DF2": -1.19, "r²SCAN+rVV10": -1.27, "optB88-vdW": -1.34, "RPBE": 0.47, "range": "1.81 eV, 170% of their mean size (0.15 eV without RPBE)", "signs": "differ, but only by RPBE's"}, "formation_energy_eV": {"reaction": "Ti(solid) + 11 CH4(g) + 3 NH3(g) → Ti(N(CH3)2)3(Cp)* + 15 H2(g)", "rev-vdW-DF2": 8.18, "r²SCAN+rVV10": 9.39, "optB88-vdW": 7.71, "RPBE": 12.3, "range": "4.59 eV, 49% of their mean size (1.68 eV without RPBE)", "signs": "agree"}, "desorption": {"about": "Whole, by detailed balance with an ideal gas, assuming that every collision sticks with no barrier, on 15 sites a nm². It may react sooner. The adsorbate's atoms vibrate harmonically on a rigid slab, with imaginary modes and those under 50 cm⁻¹ raised to that, which understates the entropy of what is loosely bound.", "°C": [200, 300, 400], "rev-vdW-DF2_zero_point_change_on_adsorbing_eV": 0.01, "free_energy_of_adsorption_at_10_Pa_eV": {"rev-vdW-DF2": [0.35, 0.66, 0.97], "r²SCAN+rVV10": [0.26, 0.58, 0.89], "optB88-vdW": [0.19, 0.51, 0.82]}, "log10_rate_constant_per_s": {"rev-vdW-DF2": [7.4, 9.5, 10.9], "r²SCAN+rVV10": [6.5, 8.7, 10.3], "optB88-vdW": [5.8, 8.1, 9.8], "range": [1.6, 1.4, 1.1]}, "unbound_at_this_structure_or_too_weakly_bound_for_a_rate_in": ["RPBE"]}, "in_rev-vdW-DF2": {"bonded": "H to 1 Ti", "bonds_to_the_slab_Å": {"H12–Ti(s)": [2.13]}, "own_bonds_Å": {"Ti1–N6": 1.94, "C2–N6": 1.45, "N6–C7": 1.45, "Ti1–N15": 1.98, "C11–N15": 1.44, "N15–C16": 1.46, "Ti1–N24": 1.95, "C20–N24": 1.45, "N24–C25": 1.44, "Ti1–C29": 2.38, "Ti1–C31": 2.37, "C29–C31": 1.42, "Ti1–C33": 2.4, "C31–C33": 1.42, "Ti1–C35": 2.43, "C33–C35": 1.42, "Ti1–C37": 2.43, "C29–C37": 1.42, "C35–C37": 1.41}, "bader_charge_e": -0.07, "bader_charges_e": {"Ti1": 1.89, "C2": 0.35, "N6": -1.08, "C7": 0.34, "C11": 0.32, "N15": -1.1, "C16": 0.31, "C20": 0.34, "N24": -1.09, "C25": 0.33, "C29": -0.15, "C31": -0.13, "C33": -0.14, "C35": -0.15, "C37": -0.13}, "work_function_eV": {"clean": 4.58, "with_it": 4.0}, "d_band_centre_of_the_bonded_atoms_when_clean_eV": 0.99, "largest_move_of_a_slab_atom_Å": 0.06, "wavenumbers_cm-1": "31 34 44 51 62 64 79 88 111 121 131 145 150 153 168 194 209 213 222 234 235 245 256 270 284 295 327 344 348 351 371 406 418 548 556 565 602 604 784 791 800 833 835 885 892 932 943 956 1010 1013 1014 1022 1034 1048 1049 1057 1059 1065 1069 1087 1107 1128 1130 1132 1142 1222 1223 1231 1255 1318 1322 1362 1366 1378 1379 1392 1397 1399 1403 1415 1423 1426 1431 1433 1434 1436 1437 1440 1450 1452 1485 2550 2588 2770 2837 2841 2847 2857 2865 2874 2874 2880 2887 2995 3004 3019 3023 3024 3047 3099 3116 3128 3134 3147", "poses_and_their_eV_above_it_on_the_structures_mesh": [["H to 1 Ti", 0.0], ["H to 1 Ti", 0.04], ["C to 1 Ti", 0.24], ["C to 1 Ti (×5)", 0.27]], "structure_Å": "Ti1 0.00 0.00 3.99; C2 -1.08 -1.70 6.26; H3 -0.89 -2.74 6.57; H4 -1.98 -1.67 5.63; H5 -1.29 -1.12 7.18; N6 0.06 -1.16 5.54; C7 1.27 -1.23 6.35; H8 2.13 -0.83 5.80; H9 1.49 -2.28 6.63; H10 1.16 -0.66 7.30; C11 2.73 -0.06 2.47; H12 3.04 -0.64 1.54; H13 2.55 1.00 2.22; H14 3.66 -0.11 3.09; N15 1.61 -0.71 3.08; C16 1.86 -2.14 3.12; H17 1.12 -2.66 3.75; H18 1.83 -2.58 2.09; H19 2.87 -2.36 3.52; C20 -3.04 -0.16 3.28; H21 -3.11 0.81 3.79; H22 -3.43 -0.03 2.25; H23 -3.72 -0.87 3.79; N24 -1.68 -0.67 3.26; C25 -1.67 -1.98 2.66; H26 -0.66 -2.38 2.50; H27 -2.25 -2.73 3.25; H28 -2.22 -1.95 1.68; C29 -1.01 1.96 4.88; H30 -1.95 1.86 5.42; C31 0.28 1.84 5.46; H32 0.50 1.63 6.50; C33 1.24 2.01 4.42; H34 2.32 1.95 4.53; C35 0.53 2.24 3.21; H36 0.97 2.40 2.22; C37 -0.85 2.22 3.50; H38 -1.65 2.34 2.76; Ti(s) 2.83 0.32 -0.35"}, "run_times": ["a search for a fragment's poses with the learned potential PET-MAD (166 atoms): 2,695 s on 16 vCPUs (Intel Xeon).", "relaxations with a learned potential, and not DFT (166 atoms): 48 s on one shared H100.", "rev-vdW-DF2 relaxation of a slab, 5 runs (128 to 166 atoms): 98 to 1,577 s each on 16 vCPUs (AMD EPYC, Intel Xeon).", "rev-vdW-DF2 single point on a slab, with a search for lower electronic states, 3 runs (128 to 166 atoms): 55 to 1,623 s each on 16 vCPUs (AMD EPYC, Intel Xeon).", "r²SCAN+rVV10 single point on a slab, with a search for lower electronic states, 2 runs (128 to 166 atoms): 596 to 1,330 s each on 16 vCPUs (Intel Xeon).", "optB88-vdW single point on a slab, with a search for lower electronic states, 2 runs (128 to 166 atoms): 70 to 547 s each on 16 vCPUs (AMD EPYC, Intel Xeon).", "RPBE single point on a slab, with a search for lower electronic states, 2 runs (128 to 166 atoms): 82 to 221 s each on 16 vCPUs (Intel Xeon).", "rev-vdW-DF2 force constants of an adsorbate by finite differences in the DFT code, 7 runs (166 atoms): 1,461 to 3,807 s each on 16 vCPUs (AMD EPYC, Intel Xeon)."]}